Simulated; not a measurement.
{"title": "HF breaking the Si–O back bond of (*O)₃SiF, on α-cristobalite SiO₂(101) with 4.9 single silanols per nm² (strained by -4%)", "sort": "cleavage of a back bond", "process": "chemical etching, by neutral molecules or atoms in a vacuum, with no ions, light or solvent", "equation": "(*O)₃SiF + HF(g) → (*O)₂SiF₂ + *OH", "notation": "A star marks an atom that is bound to the rest of the solid, a dot a dangling bond, and (g) one molecule or atom in the gas.", "surface": "α-cristobalite SiO₂(101) with 4.9 single silanols per nm². The slab was compressed by 4% along both directions of its plane, and its held atoms kept their heights. On the reacting Si atom, F took the place of OH.", "molecules": ["HF, hydrogen fluoride"], "series": [{"series": "A molecule breaks one of a surface atom's bonds (the proton's relay: none; the surface: α-cristobalite SiO₂(101) with 4.9 single silanols per nm²; the site: 1; the bond: to *O (a back bond); the atom's end groups: F; the atom's bonds to the solid: 3; the strain, in %: -4)", "what_changes": "the etchant", "here": "HF"}, {"series": "A molecule breaks one of a surface atom's bonds (the etchant: HF; the surface: α-cristobalite SiO₂(101) with 4.9 single silanols per nm²; the site: 1; the bond: to *O (a back bond); the atom's end groups: F; the atom's bonds to the solid: 3; the strain, in %: -4)", "what_changes": "the proton's relay", "here": "none"}, {"series": "A molecule breaks one of a surface atom's bonds (the etchant: HF; the proton's relay: none; the surface: α-cristobalite SiO₂(101) with 4.9 single silanols per nm²; the site: 1; the bond: to *O (a back bond); the atom's end groups: F; the atom's bonds to the solid: 3)", "what_changes": "the strain, in %", "here": "-4"}], "method": {"slab": "The slab was cut from the bulk crystal, with two sheets of tetrahedra. Its lowest layers are held at the bulk's places, and their cut bonds are capped with H. Its top was annealed with the learned potential PET-MAD-S 1.6, and r²SCAN+rVV10 then chose among several forms. For this record DFT relaxed all but the 40 held atoms of the slab's 111 (Si₃₂H₁₅O₆₃F), in a periodic cell of 12.34 by 12.34 Å at 99° (1.50 nm²) that is 22.5 Å high. The cell's sides and the held atoms' places were set beforehand, with our DFT code, another plane-wave PAW code.", "dft": "Plane-wave PAW DFT in VASP 6.6.1, with a cutoff of 500 eV, the Γ point alone, Gaussian smearing of 0.01 eV and a dipole correction. Each gas is one molecule in a box, at the same cutoff. The PAW datasets are VASP's F_GW_new, H_GW, O_GW_new and Si, whose projectors are applied in real space on slabs. Structures were converged on r²SCAN+rVV10's own forces, to 0.03 eV/Å unless a doubt says otherwise, by our optimiser, in which a learned potential only chooses the next point. Each energy is then a single point from a fresh start, with its total moment held at a whole number. Where a closed shell on a slab had orbitals that polarise easily, or a narrow gap, a start with opposed moments was tried too, and a triplet if that won, if the gap was narrow or, in r²SCAN+rVV10, if one atom had filled and empty levels close together. A molecule with a small gap was tried at other total moments. Other methods began from r²SCAN+rVV10's moments, and on a slab kept an open shell's total. The lowest state is given, and that search can miss a lower one. The values in HSE06-D3(BJ), rev-vdW-DF2 and RPBE are such single points on r²SCAN+rVV10's structures, and not those methods' own minima or saddles. RPBE has no dispersion term, so can put a state that dispersion binds, as it does a large adsorbed molecule, far too high. Short launches in RPBE start each run, seed its spins, and print the charges of r²SCAN+rVV10's orbitals, which they then hold still. Their energies and forces, of which VASP can warn, aren't used. HSE06's exact exchange is on VASP's coarser grid (PRECFOCK = Fast), which by an estimate puts about 1% of such cases off by 0.02 to 0.05 eV, or over 10% of a small value.", "search": "Paths were searched with the potential PET-MAD (PET-MAD-S 1.6, learned from r²SCAN without spin), with D3(BJ) added. From 3 choices of reacting atoms it relaxed 164 poses with the bonds half made, tried to climb from 15 of them to saddles, and drove the bonds from 16 other starts, and found 26 paths, repeats included. 4 of the lowest paths were then tried in DFT. The record gives one that runs downhill from the gas if there is one, and otherwise the lowest, preferring those without side reactions. Each saddle has a negative curvature in DFT, and was followed down on both sides. A lower path, or another reaction altogether, may exist. Any barrier between the gas and the path's start wasn't searched for in DFT. Beside those counts, a second search from 30 new starts, with another learned potential, offered DFT two further paths. The lowest product was also sought by a second search, from new starts.", "clusters": "A value “on a cluster” is the slab's in HSE06-D3(BJ), plus the named method's less HSE06-D3(BJ)'s on H6F2O3Si2, which is cut from each structure around the reacting atoms, with H on its 5 cut bonds. A gas is its own cluster. Those runs are PySCF's, all-electron and scalar-relativistic (X2C), with density fitting and no counterpoise correction. The functionals are in x2c-TZVPPall with added diffuse functions, and the VV10 and rVV10 terms are evaluated on densities that were converged without them. CCSD(T) is on restricted Hartree–Fock orbitals in x2c-TZVPPall, with a frozen core, and without the empty natural orbitals that MP2 and HSE06 hardly fill. MP2 adds those orbitals and the step to x2c-QZVPPall with diffuse functions, without extrapolating. Whatever the cluster leaves out, such as most of a molecule's binding by dispersion, stays the hybrid's. As a test of the cut, the change from r²SCAN+rVV10 to HSE06-D3(BJ) in the barrier differs by 0.00 eV between cluster and slab, or 0% of that value. In six steps of deposition, ωB97M-V's values on a cluster lay a mean 0.07 eV (6%) from its values on the whole slab in our DFT code, mostly binding more, and 0.19 eV (25%) for one adsorption.", "zero_point_terms": "They are harmonic, from the vibrations of 8 atoms at and around the reacting bonds, with all the others held. DFT's are from central differences of 0.03 Å, which soften the turning of an X–H, so that a free H₂'s or HF's reads up to about 200i cm⁻¹. "}, "known_errors": ["Where 17 saddles from the same search were set against experiments, mostly for small molecules on silicon and metals, r²SCAN+rVV10's energy from the gas was off by 0.38 eV on average (70% of their mean size), and too low in 16. Against seven measured activation energies of eliminations from silanes, halodisilanes and germanes in the gas, r²SCAN+rVV10 with zero-point terms was off by 0.18 eV on average (8%), and missed our mark on the changes between like reactions (0.28 eV off, or about 100% of their mean size). On those molecules ωB97M-V (7%) and CCSD(T) (5%) met our marks. The highest step of one atom's removal didn't predict the measured activation energies of eight whole etches of Si and SiO₂, and missed our mark. Three of those, all by halogens or their atoms, had a stage for which no path to a stable product was found, and the other five were off by 0.8 eV on average (about 80%). These checks, and any counts of repeated searches, are from calculations in our DFT code, another code. The quickest 26 of 28 steps that were searched afresh in both codes had the same sort of outcome, though in one a search found only a part of the path. Their r²SCAN+rVV10 barriers and other energies differed by a mean 0.018 eV (under 2%), and by at most 0.05 eV but for two reaction energies (0.13 and 0.28 eV), whose searches probably found different products. The other 2 weren't compared.", "In a random 44 steps with a whole barrier, a harder search from another seed moved that by a mean 0.04 eV (3%), and lowered no highest saddle by over 0.05 eV, but in two it found only a barrier 0.3 or 0.5 eV (5 or 48%) higher. Of eight with a partial or stray path, it lowered one by 1.05 eV (75% of those barriers' mean). Of 11 with no barrier, it gave a saddle in one. ", "Energies are electronic ones, extrapolated to no smearing, with no zero-point, thermal or entropy terms and no spin–orbit coupling. They hold for this slab and coverage, and the slab's size wasn't varied for this case."], "reacting_bonds": {"mechanism_searched": "The reacting Si atom gains F, and the O atom from which it parts gains H.", "site_and_mechanism": "directly", "bonds_to_form": ["Si81–F112", "O78–H113"], "bonds_to_break": ["F112–H113", "Si81–O78"]}, "outcome": "One saddle was found on the path.", "values": [{"quantity": "barrier", "definition": "The energy of the saddle less that of the adsorbed complex. The path itself starts 0.37 eV above the latter, and no barrier between those two was calculated.", "eV": {"r²SCAN+rVV10": 1.62, "CCSD(T) on a cluster": 1.85, "HSE06-D3(BJ)": 1.73, "rev-vdW-DF2": 1.58, "RPBE": 1.73, "ωB97M-V on a cluster": 1.73}, "agreement": "The slab's 3 methods with dispersion span 0.15 eV, or 9% of r²SCAN+rVV10's value.", "zero_point_term_to_add_eV": {"r²SCAN+rVV10": -0.07}}, {"quantity": "saddle's energy from the gas", "definition": "The energy of the saddle less that of the reactants apart. It's negative where the saddle lies below the gas's level.", "eV": {"r²SCAN+rVV10": 0.91, "CCSD(T) on a cluster": 1.22, "HSE06-D3(BJ)": 1.09, "rev-vdW-DF2": 0.93, "RPBE": 1.36, "ωB97M-V on a cluster": 1.09}, "agreement": "The slab's 3 methods with dispersion agree on the sign, and span 0.18 eV, or 20% of r²SCAN+rVV10's value. RPBE, without dispersion, has the same sign as r²SCAN+rVV10.", "zero_point_term_to_add_eV": {"r²SCAN+rVV10": 0.01}}, {"quantity": "reverse barrier", "definition": "The energy of the saddle less that of the path's end.", "eV": {"r²SCAN+rVV10": 0.77, "CCSD(T) on a cluster": 0.91, "HSE06-D3(BJ)": 0.79, "rev-vdW-DF2": 0.69, "RPBE": 0.74, "ωB97M-V on a cluster": 0.84}, "agreement": "The slab's 3 methods with dispersion span 0.10 eV, or 13% of r²SCAN+rVV10's value.", "zero_point_term_to_add_eV": {"r²SCAN+rVV10": -0.09}}, {"quantity": "adsorption energy", "definition": "The energy of the adsorbed complex less that of the reactants apart. It's negative where the gas binds, before it reacts. Only places near the reacting sites were searched.", "eV": {"r²SCAN+rVV10": -0.71, "CCSD(T) on a cluster": -0.64, "HSE06-D3(BJ)": -0.64, "rev-vdW-DF2": -0.65, "RPBE": -0.38, "ωB97M-V on a cluster": -0.65}, "agreement": "The slab's 3 methods with dispersion agree on the sign, and span 0.07 eV, or 10% of r²SCAN+rVV10's value. RPBE, without dispersion, has the same sign as r²SCAN+rVV10.", "zero_point_term_to_add_eV": {"r²SCAN+rVV10": 0.08}}, {"quantity": "reaction energy", "definition": "The energy of the path's end less that of the reactants apart. It's negative where the step releases energy. The product is the minimum in which this path ends, and may not be the lowest.", "eV": {"r²SCAN+rVV10": 0.15, "CCSD(T) on a cluster": 0.31, "HSE06-D3(BJ)": 0.3, "rev-vdW-DF2": 0.24, "RPBE": 0.62, "ωB97M-V on a cluster": 0.25}, "agreement": "The slab's 3 methods with dispersion agree on the sign, and span 0.15 eV, or 100% of r²SCAN+rVV10's value. RPBE, without dispersion, has the same sign as r²SCAN+rVV10.", "zero_point_term_to_add_eV": {"r²SCAN+rVV10": 0.1}}, {"quantity": "reaction energy to the lowest product found", "definition": "The same equation's energy, to the lowest product of a separate search over sites and conformers, which a learned potential proposed and DFT relaxed. No path to that product was calculated. This case's series take this value. Its route or site: directly. In it O57 is bonded to H113 and Si53; Si81 is bonded to F111, F112, O85 and O78; F112 is bonded to Si81; H113 is bonded to O57.", "eV": {"r²SCAN+rVV10": -0.52, "HSE06-D3(BJ)": -0.36, "rev-vdW-DF2": -0.42, "RPBE": -0.11}, "agreement": "The slab's 3 methods with dispersion agree on the sign, and span 0.16 eV, or 31% of r²SCAN+rVV10's value. RPBE, without dispersion, has the same sign as r²SCAN+rVV10."}], "rate_constants": {"about": "log₁₀ of rates in s⁻¹ over one saddle at one site, by harmonic transition-state theory. Each takes its method's energies, and r²SCAN+rVV10's quantum vibrations of the atoms that the zero-point terms cover, with those under 50 cm⁻¹ raised to that. The spread is that of the methods with dispersion. It isn't the whole error, since tunnelling, other paths, anharmonic motion and the other atoms' entropy are left out. None is given where a barrier is too low for the theory, or from a molecule that the method binds by under 3kT. They haven't been checked against measurements, and aren't rates of growth or etching.", "tables": [{"of": "From the gas over the saddle. It's for a free site and an ideal gas at 1 Torr, and holds while adsorbed molecules mostly desorb again. None is given where they would mostly fill the site.", "rates": [{"celsius": 25, "log10_per_second": {"r²SCAN+rVV10": null, "CCSD(T) on a cluster": -17.9, "HSE06-D3(BJ)": null, "rev-vdW-DF2": null, "RPBE": -20.2, "ωB97M-V on a cluster": null}}, {"celsius": 250, "log10_per_second": {"r²SCAN+rVV10": -6.3, "CCSD(T) on a cluster": -9.2, "HSE06-D3(BJ)": -8.0, "rev-vdW-DF2": -6.4, "RPBE": -10.5, "ωB97M-V on a cluster": -8.0}, "spread_in_decades": 2.9}, {"celsius": 600, "log10_per_second": {"r²SCAN+rVV10": -2.7, "CCSD(T) on a cluster": -4.5, "HSE06-D3(BJ)": -3.7, "rev-vdW-DF2": -2.8, "RPBE": -5.3, "ωB97M-V on a cluster": -3.7}, "spread_in_decades": 1.8}]}, {"of": "From the adsorbed complex over the saddle. The molecule can desorb instead, so this doesn't rank gases by how readily they react.", "rates": [{"celsius": 25, "log10_per_second": {"r²SCAN+rVV10": -14.0, "CCSD(T) on a cluster": -17.9, "HSE06-D3(BJ)": -15.9, "rev-vdW-DF2": -13.2, "RPBE": -15.8, "ωB97M-V on a cluster": -15.9}, "spread_in_decades": 4.7}, {"celsius": 250, "log10_per_second": {"r²SCAN+rVV10": -2.7, "CCSD(T) on a cluster": -4.9, "HSE06-D3(BJ)": -3.8, "rev-vdW-DF2": -2.3, "RPBE": -3.7, "ωB97M-V on a cluster": -3.8}, "spread_in_decades": 2.6}, {"celsius": 600, "log10_per_second": {"r²SCAN+rVV10": 3.3, "CCSD(T) on a cluster": 2.0, "HSE06-D3(BJ)": 2.7, "rev-vdW-DF2": 3.6, "RPBE": 2.7, "ωB97M-V on a cluster": 2.7}, "spread_in_decades": 1.6}]}, {"of": "Backwards from the path's end over the saddle.", "rates": [{"celsius": 25, "log10_per_second": {"r²SCAN+rVV10": 1.1, "CCSD(T) on a cluster": -1.2, "HSE06-D3(BJ)": 0.8, "rev-vdW-DF2": 2.4, "RPBE": 1.6, "ωB97M-V on a cluster": -0.2}, "spread_in_decades": 3.6}, {"celsius": 250, "log10_per_second": {"r²SCAN+rVV10": 6.1, "CCSD(T) on a cluster": 4.7, "HSE06-D3(BJ)": 5.9, "rev-vdW-DF2": 6.8, "RPBE": 6.4, "ωB97M-V on a cluster": 5.3}, "spread_in_decades": 2.1}, {"celsius": 600, "log10_per_second": {"r²SCAN+rVV10": 8.7, "CCSD(T) on a cluster": 7.9, "HSE06-D3(BJ)": 8.6, "rev-vdW-DF2": 9.2, "RPBE": 8.9, "ωB97M-V on a cluster": 8.3}, "spread_in_decades": 1.3}]}]}, "states": {"about": "All of these are r²SCAN+rVV10's, unless a key names another method. An atom's number is its place in the cell, and a bonded neighbour is any atom within about 1.3 times the sum of the covalent radii, which at a saddle can be a mere contact. Energies count from the surface before the step, with any arriving gas far away. An imaginary wavenumber is from DFT's curvature along a direction that the optimiser's model gave, so its size is roughly a lower limit. Stiff vibrations are the harmonic ones above 1300 cm⁻¹, of the atoms around the reacting bonds alone. A slab's gap and edges are those of the whole thin slab at its k-points, surface states and underside included, so they aren't the material's own. Where a molecule has no bound empty level, its LUMO is a state of its box. The dipole is the whole cell's, and is positive where its positive end is on top. Bader's charges are from VASP's smooth valence density, in basins that critic2 found, and in tests lay up to 0.23 e from those of our DFT code (about 6% of Si's, and 10% of H's). ", "in_order": [{"state": "the surface before the step", "is": "a minimum", "lengths_Å": {"Si81–O78": 1.61}, "bonded_neighbours_Å": {"O78": "Si81 1.61, Si54 1.62", "Si81": "F111 1.58, O85 1.60, O78 1.61, O57 1.61"}, "bader_charges_e": {"O78": -1.63, "Si81": 3.26}, "gap_eV": {"r²SCAN+rVV10": 6.83, "HSE06-D3(BJ)": 7.9}, "band_edges_from_the_vacuum_eV": {"r²SCAN+rVV10": {"highest_filled": -8.29, "lowest_empty": -1.46}, "HSE06-D3(BJ)": {"highest_filled": -9.23, "lowest_empty": -1.33}}, "dipole_e_Å": -0.09, "angles_deg": {"Si81–O78–Si54": 131}}, {"state": "the arriving gas", "is": "a molecule of HF", "lengths_Å": {"F112–H113": 0.92}, "stiff_vibrations_per_cm": [4055], "bonded_neighbours_Å": {"F112": "H113 0.92", "H113": "F112 0.92"}, "bader_charges_e": {"F112": -0.77, "H113": 0.77}, "homo_lumo_gap_eV": {"r²SCAN+rVV10": 9.72, "HSE06-D3(BJ)": 10.73}}, {"state": "the adsorbed complex", "is": "a minimum off the path, the lowest that was found with the gas whole, which may lie at another site", "energy_eV": -0.71, "lengths_Å": {"F112–H113": 0.95, "H113–O97": 1.66, "F112–H102": 1.83}, "stiff_vibrations_per_cm": [3369], "bonded_neighbours_Å": {"O97": "H101 0.97, Si73 1.64", "H102": "O98 0.98", "F112": "H113 0.95", "H113": "F112 0.95"}, "bader_charges_e": {"O97": -1.5, "H102": 0.69, "F112": -0.8, "H113": 0.77, "sum over the atoms from the gas": -0.03}, "gap_eV": {"r²SCAN+rVV10": 6.96, "HSE06-D3(BJ)": 8.04}, "dipole_e_Å": -0.27}, {"state": "the path's start", "is": "a minimum", "energy_eV": -0.33, "lengths_Å": {"Si81–F112": 3.19, "O78–H113": 2.68, "F112–H113": 0.93, "Si81–O78": 1.61}}, {"state": "the saddle", "is": "a saddle", "energy_eV": 0.91, "lengths_Å": {"Si81–F112": 1.86, "O78–H113": 1.11, "F112–H113": 1.28, "Si81–O78": 1.75}, "angles_deg": {"H113–F112–Si81": 76, "O78–Si81–F112": 72, "F112–H113–O78": 127, "Si81–O78–H113": 84}, "imaginary_wavenumber_per_cm": 592, "stiff_vibrations_per_cm": [2173], "bonded_neighbours_Å": {"O78": "H113 1.11, Si54 1.66, Si81 1.75", "Si81": "F111 1.59, F112 1.86, O85 1.61, O57 1.68, O78 1.75", "F112": "Si81 1.86", "H113": "O78 1.11"}, "bader_charges_e": {"O78": -1.57, "Si81": 3.27, "F112": -0.8, "H113": 0.7, "sum over the atoms from the gas": -0.1}, "gap_eV": {"r²SCAN+rVV10": 6.59, "HSE06-D3(BJ)": 7.68}, "dipole_e_Å": -0.18}, {"state": "the path's end", "is": "a minimum", "energy_eV": 0.15, "lengths_Å": {"Si81–F112": 1.59, "O78–H113": 0.97, "F112–H113": 3.05, "Si81–O78": 2.55}, "stiff_vibrations_per_cm": [3658], "bonded_neighbours_Å": {"O78": "H113 0.97, Si54 1.62", "Si81": "F111 1.58, F112 1.59, O85 1.61, O57 1.62", "F112": "Si81 1.59", "H113": "O78 0.97"}, "bader_charges_e": {"O78": -1.51, "Si81": 3.27, "F112": -0.84, "H113": 0.7, "sum over the atoms from the gas": -0.14}, "gap_eV": {"r²SCAN+rVV10": 6.91, "HSE06-D3(BJ)": 7.99}, "dipole_e_Å": -0.2}]}, "structures": {"about": "Positions in Å of the reacting groups and the atoms that hold them, with the vacuum along +z. The minima and saddles are r²SCAN+rVV10's. The slab is periodic in its plane, so two bonded atoms may be printed a cell apart.", "the path's start": "Si54 4.33 0.40 11.23; O57 6.82 -1.47 11.62; O78 5.41 0.53 12.43; Si81 6.70 -0.36 12.80; O85 8.03 0.53 12.92; F111 6.43 -1.08 14.18; F112 5.93 1.97 14.84; H113 5.51 2.52 14.22", "the saddle": "Si54 4.32 0.38 11.21; O57 6.85 -1.37 11.66; O78 5.45 0.49 12.42; Si81 6.81 -0.43 13.04; O85 8.16 0.44 12.96; F111 6.70 -1.61 14.10; F112 6.19 0.67 14.42; H113 5.45 0.96 13.42", "the path's end": "Si54 4.46 0.49 11.24; O57 6.96 -1.63 12.01; O78 5.59 0.79 12.35; Si81 7.28 -0.82 13.38; O85 8.09 0.53 13.04; F111 8.17 -1.63 14.41; F112 5.98 -0.69 14.29; H113 6.13 1.60 12.28"}, "run_times": ["search for the lowest product with the learned potential PET-MAD and D3(BJ) (113 atoms): 414 s on 16 vCPUs (Intel Xeon).", "search for the step's paths with the learned potential PET-MAD and D3(BJ) (113 atoms): 3,562 s on 16 vCPUs (AMD EPYC).", "starts for a second search with the learned potential PET-MAD and D3(BJ) (113 atoms): 411 s on 8 vCPUs (AMD EPYC).", "searches for saddles and their ends with a learned potential, and not DFT (113 atoms): 66 s on one shared H100.", "single points on a second search's paths with the learned potential PET-MAD and D3(BJ) (113 atoms): 95 s on 4 vCPUs (AMD EPYC).", "first guesses at the step's saddles with the learned potential PET-MAD and D3(BJ) (113 atoms): 374 s on 16 vCPUs (AMD EPYC).", "relaxations with a learned potential, and not DFT (113 atoms): 54 s on one shared H100.", "checks of the proposed structures with the learned potential PET-MAD and D3(BJ) (113 atoms): 25 s on 8 vCPUs (Intel Xeon).", "single points of a molecule or a capped cluster in HSE06-D3(BJ), ωB97M-V, r²SCAN+rVV10, in a triple-zeta basis, in PySCF, 5 runs (2 to 13 atoms): 10 to 103 s each on 8 vCPUs (AMD EPYC).", "CCSD(T) of a molecule or a capped cluster in a triple-zeta basis, with MP2 in a quadruple-zeta one, in PySCF, 2 runs (2 to 11 atoms): 10 to 128 s each on 8 vCPUs (AMD EPYC).", "CCSD(T) of a molecule or a capped cluster in a triple-zeta basis, with MP2 in a quadruple-zeta one, in PySCF, 3 runs (13 atoms): 120 to 232 s each on 16 vCPUs (AMD EPYC, Intel Xeon)."]}